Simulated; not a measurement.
{"formula": "Cd3(BO3)2", "space_group": "P-1", "property": "band gap", "method": {"name": "HSE06, without phonons or spin–orbit coupling, but for the values that name the coupling", "program": "dft", "known_error": "In our tests on 31 oxides and halides of Zn, Cd, Ga, In, Ge, Sn or Sb, HSE06's gap was nearly always narrower than the measured one, by 0.55 eV on average."}, "notes": ["Coordinates of k are in the reciprocal axes of the conventional cell."], "structure": {"cell": {"a": 6.132, "b": 6.172, "c": 7.45, "alpha": 76.35, "beta": 80.67, "gamma": 82.35}, "sites": [["Cd", "2i", 0.1253, 0.2394, 0.4984], ["Cd", "2i", 0.2292, 0.0644, 0.059], ["Cd", "2i", 0.3678, 0.5565, 0.7944], ["B", "2i", 0.1204, 0.5651, 0.1386], ["B", "2i", 0.4118, 0.832, 0.3728], ["O", "2i", 0.0376, 0.4703, 0.7055], ["O", "2i", 0.1086, 0.756, 0.9967], ["O", "2i", 0.1921, 0.9267, 0.3821], ["O", "2i", 0.2937, 0.4026, 0.1154], ["O", "2i", 0.4775, 0.1733, 0.8036], ["O", "2i", 0.4879, 0.2565, 0.4722]], "relaxed_in": "r²SCAN", "starting_structure": "a calculated one from the Materials Project"}, "values": {"band_gap_eV": 3.35, "gap_type": "indirect", "valence_top_at": "zone-boundary point k = (0, 0.5, 0.5)", "conduction_bottom_at": "Γ", "least_direct_gap_eV": 3.59, "least_direct_gap_at": "Γ", "band_gap_with_spin_orbit_eV": 3.35}, "ground_state": {"method": "r²SCAN", "program": "dft", "energy_above_hull_meV_per_atom": 0, "band_gap_eV": 2.21, "magnetic_order": "none"}, "notes_on_the_results": {"notes": ["Spin–orbit coupling doesn't change the gap in r²SCAN on this structure, and so is taken not to change HSE06's."]}, "run_times": {"this_property": ["HSE06 single point with band energies (22 atoms, 45 k-points, bands at 7 k-points): 51 s on 16 vCPUs (AMD EPYC).", "r²SCAN+SOC single point with band energies (22 atoms, 36 k-points, with a search for the band edges over many further k-points): 27 s on 16 vCPUs (AMD EPYC).", "Together these used 21 vCPU-minutes.", "Of these, the runs added for a study of the band edges with spin–orbit coupling (methods run: r²SCAN+SOC) used 7.2 vCPU-minutes.", "A calculation may also rest on runs that weren't added for it."]}}